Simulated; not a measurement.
{"formula": "Mn5Co", "space_group": "Cmmm", "property": "Raman spectrum", "method": {"name": "harmonic modes at Γ, from force constants by displacements in r²SCAN", "program": "The DFT code, with our own scripts for the modes and their symmetries", "known_error": "In our tests on 8 metals, half of 23 measured Raman lines were met within 2.1%, but three were 13 to 15% off."}, "notes": ["The lines' areas aren't calculated.", "Scattering by magnons is left out.", "The k-points can move a metal's low modes far: in our tests a denser mesh raised one by half in one metal, and made a large imaginary one real in another.", "The remaining notes are on the crystal's structure and ground state.", "r²SCAN puts the magnetic metals Cr, Fe and Co too low in energy beside many of their compounds, so one that has been made can seem unstable, most of all where that element is among its competing phases.", "r²SCAN can give a metal moments that are too large, or that the real one lacks, and can choose the wrong order.", "r²SCAN's large moments on Mn made several metals' volumes over 5% too large in our tests."], "caution": "Some of these results are doubtful; see the notes after them.", "values": {"lines_allowed_by_symmetry": 6, "strongest_line_cm-1": null, "strongest_line_percent_of_area": null, "strongest_line_efficiency_1e-9_per_cm_per_sr": null, "total_efficiency_1e-9_per_cm_per_sr": null, "lines": [{"frequency_cm-1": 174, "symmetry": "B3g", "kinetic_energy_and_motion": "Mn 100%"}, {"frequency_cm-1": 192, "symmetry": "Ag", "kinetic_energy_and_motion": "Mn 100%"}, {"frequency_cm-1": 203, "symmetry": "B1g", "kinetic_energy_and_motion": "Mn 100%"}, {"frequency_cm-1": 206, "symmetry": "B3g", "kinetic_energy_and_motion": "Mn 100%"}, {"frequency_cm-1": 225, "symmetry": "B1g", "kinetic_energy_and_motion": "Mn 100%"}, {"frequency_cm-1": 228, "symmetry": "Ag", "kinetic_energy_and_motion": "Mn 100%"}], "optical_modes_by_where_symmetry_allows_them": {"Raman": "2Ag + 2B1g + 2B3g", "infrared": "3B1u + 3B2u + 3B3u"}}, "structure": {"cell": {"a": 4.245, "b": 9.043, "c": 4.244}, "sites": [["Mn", "2a", 0, 0, 0], ["Mn", "4i", 0, 0.3375, 0], ["Mn", "4j", 0, 0.1666, 0.5], ["Co", "2c", 0.5, 0, 0.5]], "relaxed_in": "r²SCAN", "starting_structure": "a calculated one from the Alexandria database"}, "ground_state": {"method": "r²SCAN", "program": "dft", "energy_above_hull_meV_per_atom": 52, "magnetic_order": "antiferromagnetic"}, "notes_on_the_results": {"notes": ["In r²SCAN the crystal has no gap, so any laser would be in resonance.", "A separate calculation of its harmonic spectrum, by frozen waves, found no imaginary mode at its own wavevectors.", "The remaining notes are on the crystal's structure and ground state.", "The crystal's relaxation moved far from the starting structure."]}, "run_times": {"this_property": ["r²SCAN finite-difference Γ-point phonons with their ground state (12 atoms, 512 k-points, spin-polarised): 12 min on 16 vCPUs (AMD EPYC)."]}}